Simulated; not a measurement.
{"reaction": "[HfCl₃(OH)(H₂O)₂] + Cl⁻ + H⁺ ⇌ [HfCl₄(H₂O)₂] + H₂O", "what": "Exchange of hydroxide, oxide or water for Cl⁻, and a proton, to give Hf(IV) with 4 × chloride, at a net charge of 0", "ligand": {"name": "chloride", "as_a_neutral_molecule": "HCl", "SMILES_without_its_movable_protons,_and_with_its_donors_numbered": "[Cl-:1]"}, "about": "An equilibrium in water at 25 °C and infinite dilution, of the sort that decides what wet etches, cleans and polishes dissolve and keep in solution. A complex here has one central atom, and is given in its lowest form found, with whatever number of bound waters that has. Ions and ligands are crossed to fill series, so many of these species would really precipitate, polymerise or react further, or form too slowly to be seen, and none of that is considered.", "series": ["Exchange of hydroxide, oxide or water for Cl⁻, and a proton, to give M(IV) with 4 × chloride, at a net charge of 0", "Exchange of hydroxide, oxide or water for L, with a charge of −1, and a proton, to give Hf(IV) with 4 × L, at a net charge of 0", "Exchange of hydroxide, oxide or water for Cl⁻, and a proton, to give Hf(IV) with n × chloride, at a net charge of 0", "Exchange of hydroxide, oxide or water for Cl⁻, and a proton, to give Hf(IV) with 4 × chloride, at a net charge of q"], "method": {"solvent": "There are two models of the water, both inside a continuum. The fuller one gives each solute 12 explicit outer waters, beyond any that are bound to its centre. The other has no outer waters. The continuum has no hydrogen bonds, and hydrates small or highly charged ions too weakly, so without outer waters a reaction that neutralises charge is often too favourable by many powers of ten.", "structures": "The learned potential OrbMol-v2, with a cheap continuum and corrections from DFT, searched the number of bound waters, the donors, the protons' places, the shape and the conformation. The lowest forms were then relaxed in B3LYP-D4 by PySCF, in C-PCM water with SMD's radii, with def2-SVP on H to F, def2-TZVP on heavier atoms (less the main groups' f functions), and diffuse functions on N, chalcogens and halogens. They were ranked by their free energy in ωB97M-V, the main method, less 8 kJ/mol for each bound water, which is our estimate of its gain from outer waters. The lowest was given outer waters, as were any close second and any likely form with one or two more bound waters, which may last only among outer ones. The lowest of those was then taken, by that method and the potential's vibrations, or by DFT's own where those were in doubt. It's used in every method. The model with no outer waters uses the form from which that cluster was begun, which needn't be its own lowest. Except under its clusters, a species is described below as it is with no outer waters.", "outer_waters": "The learned potential searched about 250 arrangements of the outer waters on that form, and B3LYP-D4 relaxed the whole of the likeliest cluster in which the solute keeps its protons and ligands. Its vibrations are from one-sided differences of DFT's forces, less the potential's estimate of their anharmonic error. A solute X has the chemical potential of X(H₂O)₁₂, less that of (H₂O)₁₂ at a twelfth of the liquid's concentration. One minimum so stands for the liquid's many arrangements. Bound waters may come off as it relaxes, which leaves more than 12 outer ones, and those further ones are subtracted at water's own chemical potential. The solute's conformation isn't searched again among the waters, so it may keep an inner hydrogen bond that they would really open. A free ligand, or an ion with only water's ligands, usually has the mean of two or three independent searches. Any CCSD(T) value with outer waters is ωB97M-V's, plus what CCSD(T) changes in the reaction without them, in which each proton is for this counted as H₃O⁺ less H₂O. There is none if a species has another form among the waters.", "free_energies": "All methods share the terms for nuclear motion: a rigid rotor with B3LYP-D4's unscaled harmonic vibrations, from differences of its forces, with Grimme's free-rotor entropy for modes under about 100 cm⁻¹. Small imaginary wavenumbers, which waters' nearly free turns often give, count as real. The terms include the spin's multiplicity and the symmetry number, which for a complex and its clusters is that of its donors on the nearest ideal polyhedron, halved if it's chiral and its ligand isn't. A linear complex has the whole molecule's, if that is larger. Other forms, conformers and orbital degeneracy aren't counted. Solutes are at 1 mol/L, and water is the pure liquid.", "stand_ins": "So it searched again, with a closed-shell element standing in for the centre, for the outer waters of [HfCl₃(OH)(H₂O)₂], and for the outer waters of [HfCl₄(H₂O)₂]. DFT relaxed both results with the real element, and the second was taken if it was clearly lower or a new form.", "energies": "Final energies are single points by PySCF, in the def2-TZVPD basis with density fitting, in SMD's continuum of water at 25 °C, with SMD18's radii for Br and I and at least 2 Å for each metal. Elements past Kr have def2's scalar-relativistic core potentials, and there is no other relativity, no spin–orbit coupling and no counterpoise correction. The second continuum is C-PCM, with 1.2 times the van der Waals radii (1.32 Å for H, and at least 2.4 Å for metals) and no surface tensions. The values in a vacuum are on the same structures. There most ions with two or more negative charges don't bind their last electrons, which only the basis holds in. CCSD(T) is a composite estimate of its basis limit in a vacuum, with ωB97M-V's solvation energy added: Hartree–Fock in quadruple zeta, MP2's correlation extrapolated from triple and quadruple zeta (both by PySCF), and Psi4's DLPNO-CCSD(T) less its local MP2 in triple zeta, with its normal cut-offs, but for a tight one on pairs and looser ones on triples. The bases are jun-cc-pV(n+d)Z for H, B to F and Al to Cl, cc-pwCVnZ for the d block, and aug-cc-pwCVnZ less its highest diffuse shell for the heavier p block, with core potentials from Cu on. The d block's outer cores and the heavier p block's d shells are correlated, and other cores are frozen. On 14 small reactions of ours, the local approximation was 0.014 eV (0.6% of their mean size) from canonical CCSD(T) on average, and at most 0.04 eV (3%), and bound every complex a little too weakly.", "water": "With outer waters, a water molecule's chemical potential is the step from (H₂O)₁₂ to (H₂O)₁₃, by the means of about 16 searches of each. Without them, it's that of one molecule in the continuum, at 55.34 mol/L.", "protons": "With outer waters, the proton's chemical potential is calculated, as the step from (H₂O)₁₂ to H⁺(H₂O)₁₂. Without them it isn't calculated: its hydration free energy is −1112.5 kJ/mol, which Tissandier and colleagues derived from measurements (as given by Kelly, Cramer and Truhlar, J. Phys. Chem. B 111, 408).", "properties": "Charges, spins and Wiberg's bond orders are of ωB97M-V's orbitals in SMD, in intrinsic atomic orbitals that are built on the free atoms' Hartree–Fock orbitals. The frontier levels are that calculation's too, where the lowest empty one is often a diffuse state, and the dipole is about the centre of mass.", "tests": "Of 464 species that were searched again with twice the starts, 13 came out over 14 kJ/mol lower with outer waters, which is 2.5 powers of ten in a constant, and 13 as much higher. The largest fall was 25 kJ/mol. Of 925 searches of outer waters on ions that had several, 1 ended over 25 kJ/mol above their middle one, or the lower of two. Such a stray is left out, but wouldn't be noticed in a complex with a ligand, which nearly always has only one. In 189 reactions with no outer waters, ωB97M-V/def2-QZVPPD was 2.9 kJ/mol from the main method on average (4.2% of their free energies' mean size). In 189 reactions with no outer waters, ωB97M-V by Psi4 was 0.9 kJ/mol from the main method on average (1.3% of their free energies' mean size).", "runs": "The runs below include those on rival forms, whose warnings needn't apply to the forms that are used."}, "results": [{"model": "with 12 outer waters", "equation": "[HfCl₃(OH)(H₂O)₂] + Cl⁻ + H⁺ ⇌ [HfCl₄(H₂O)₂] + H₂O", "known_error": "We found too few measured constants of this sort to check it. As a rough guide, this is the check of our binding constants. Against 553 binding constants that were measured, or follow from measured constants, ωB97M-V's values with 12 outer waters were 2.5 powers of ten off on average (50% of their mean size), with a mean error of +1.8.", "scatter": "Independent searches of one solute's outer waters scatter by about 6 kJ/mol, which here is a standard deviation of about 1.5 in the value.", "log₁₀ K of exchange": {"ωB97M-V": -2.0, "PBE0-D3(BJ)": -2.4, "r²SCAN-D4": -3.7, "CCSD(T)": -0.6}, "agreement": "The 4 methods agree in sign, and span 3.1, or 155% of ωB97M-V's value. They share the structures and the model of the water, whose errors aren't in that spread."}, {"model": "with no outer waters", "equation": "[HfCl₃(OH)(H₂O)₂] + Cl⁻ + H⁺ ⇌ [HfCl₄(H₂O)₂] + H₂O", "known_error": "We found too few measured constants of this sort to check it. As a rough guide, this is the check of our binding constants. Against 553 binding constants that were measured, or follow from measured constants, ωB97M-V's values with no outer waters were 9.3 powers of ten off on average (185% of their mean size), with a mean error of +9.3.", "log₁₀ K of exchange": {"ωB97M-V": 2.3, "PBE0-D3(BJ)": 6.0, "r²SCAN-D4": 4.6, "LC-ωPBE-D3(BJ)": 5.7, "CCSD(T)": 5.3}, "agreement": "The 5 methods agree in sign, and span 3.7, or 161% of ωB97M-V's value. They share the structures and the model of the water, whose errors aren't in that spread.", "in_another_continuum": {"ωB97M-V in C-PCM": -2.6}}], "free_energy's_parts_kJ_per_mol": {"ωB97M-V energy in a vacuum": -1413.9, "ωB97M-V SMD solvation": 240.2, "the protons' cited hydration": 1112.5, "B3LYP-D4 nuclear motion, with spin and symmetry": 48.2, "total with no outer waters": -13.0, "ωB97M-V change to the model with outer waters": 24.4, "total with 12 outer waters": 11.4}, "species": [{"species": "[HfCl₃(OH)(H₂O)₂]", "spin": "singlet", "coordination_number": 6, "shape": "octahedral", "opposite_each_other": ["Cl and Cl", "Cl and H₂O", "H₂O and OH"], "bonds_to_the_centre": [{"donor": "Cl", "B3LYP-D4_lengths_Å": [2.444, 2.472, 2.474], "ωB97M-V_bond_orders": [0.83, 0.75, 0.74]}, {"donor": "OH", "B3LYP-D4_lengths_Å": [1.915], "ωB97M-V_bond_orders": [1.09]}, {"donor": "H₂O", "B3LYP-D4_lengths_Å": [2.274, 2.299], "ωB97M-V_bond_orders": [0.34, 0.32]}], "ωB97M-V_charges_e": {"Hf": 1.36, "Cl, on average": -0.48, "OH": -0.32, "H₂O, on average": 0.2}, "most_positive_proton": {"on": "O", "ωB97M-V_charge_e": 0.447, "B3LYP-D4_bond_length_Å": 0.972}, "ωB97M-V_levels_eV": {"highest filled": -10.471, "lowest empty": 0.496}, "ωB97M-V_dipole_D": 9.79, "ωB97M-V_SMD_solvation_energy_kJ_per_mol": -116.6, "CCSD_T1_diagnostic": 0.0134, "B3LYP-D4_zero_point_energy_kJ_per_mol": 166.8, "symmetry_number": 1, "searched": {"relaxations by the learned potential": 352, "constitutions ranked by DFT": 17, "forms that DFT began to relax": 9}, "other_forms": [{"form": "[HfCl₃(OH)(H₂O)₃]", "spin": "singlet", "shape": "pentagonal bipyramidal", "donors": {"Cl": 3, "H₂O": 3, "OH": 1}, "free_energy_above_it_with_no_outer_waters_kJ_per_mol": {"ωB97M-V": 12.9, "PBE0-D3(BJ)": 19.3, "r²SCAN-D4": 12.9, "LC-ωPBE-D3(BJ)": 19.3}}], "forms_compared_with_outer_waters": {"about": "Each is from its own search, and as DFT left it. Their free energies are by ωB97M-V and the learned potential's vibrations, and are unsure by about 10 kJ/mol. ", "forms": [{"form": "[HfCl₃(OH)(H₂O)₂]", "spin": "singlet", "shape": "octahedral", "donors": {"Cl": 3, "OH": 1, "H₂O": 2}, "free_energy_kJ_per_mol": 0}, {"form": "[HfCl₃(OH)(H₂O)₃]", "spin": "singlet", "shape": "pentagonal bipyramidal", "donors": {"Cl": 3, "H₂O": 3, "OH": 1}, "free_energy_kJ_per_mol": 19}]}, "its_clusters_with_outer_waters": [{"hydrogen_bonds_given_to_the_outer_waters": 5, "hydrogen_bonds_taken_from_them": 3, "ωB97M-V_charge_on_them_e": 0.37, "B3LYP-D4_bonds_to_the_centre_Å": {"Cl": [2.473, 2.484, 2.501], "OH": [1.971], "H₂O": [2.201, 2.23]}, "ωB97M-V_chemical_potential_less_that_with_no_outer_waters_kJ_per_mol": -23.0}]}, {"species": "Cl⁻", "spin": "singlet", "ωB97M-V_most_negative_donor's_charge_e": -1.0, "ωB97M-V_levels_eV": {"highest filled": -8.9, "lowest empty": 2.17}, "ωB97M-V_dipole_D": 0.0, "ωB97M-V_SMD_solvation_energy_kJ_per_mol": -269.7, "CCSD_T1_diagnostic": 0.0066, "B3LYP-D4_zero_point_energy_kJ_per_mol": 0.0, "symmetry_number": 1, "its_clusters_with_outer_waters": [{"hydrogen_bonds_given_to_the_outer_waters": 0, "hydrogen_bonds_taken_from_them": 4, "ωB97M-V_charge_on_them_e": -0.25, "ωB97M-V_chemical_potential_less_that_with_no_outer_waters_kJ_per_mol": -32.2}, {"hydrogen_bonds_given_to_the_outer_waters": 0, "hydrogen_bonds_taken_from_them": 4, "ωB97M-V_charge_on_them_e": -0.27, "ωB97M-V_chemical_potential_less_that_with_no_outer_waters_kJ_per_mol": -30.5}, {"hydrogen_bonds_given_to_the_outer_waters": 0, "hydrogen_bonds_taken_from_them": 4, "ωB97M-V_charge_on_them_e": -0.26, "ωB97M-V_chemical_potential_less_that_with_no_outer_waters_kJ_per_mol": -31.9}]}, {"species": "[HfCl₄(H₂O)₂]", "spin": "singlet", "coordination_number": 6, "shape": "octahedral", "opposite_each_other": ["Cl and Cl", "Cl and H₂O", "Cl and H₂O"], "bonds_to_the_centre": [{"donor": "Cl", "B3LYP-D4_lengths_Å": [2.414, 2.415, 2.443, 2.443], "ωB97M-V_bond_orders": [0.91, 0.91, 0.81, 0.81]}, {"donor": "H₂O", "B3LYP-D4_lengths_Å": [2.25, 2.252], "ωB97M-V_bond_orders": [0.36, 0.36]}], "ωB97M-V_charges_e": {"Hf": 1.26, "Cl, on average": -0.43, "H₂O, on average": 0.23}, "most_positive_proton": {"on": "O", "ωB97M-V_charge_e": 0.453, "B3LYP-D4_bond_length_Å": 0.972}, "ωB97M-V_levels_eV": {"highest filled": -10.692, "lowest empty": 0.443}, "ωB97M-V_dipole_D": 11.68, "ωB97M-V_SMD_solvation_energy_kJ_per_mol": -115.3, "CCSD_T1_diagnostic": 0.0133, "B3LYP-D4_zero_point_energy_kJ_per_mol": 137.0, "symmetry_number": 2, "searched": {"relaxations by the learned potential": 352, "constitutions ranked by DFT": 18, "forms that DFT began to relax": 9}, "other_forms": [{"form": "[HfCl₄(H₂O)₃]", "spin": "singlet", "shape": "pentagonal bipyramidal", "donors": {"Cl": 4, "H₂O": 3}, "free_energy_above_it_with_no_outer_waters_kJ_per_mol": {"ωB97M-V": 12.7, "PBE0-D3(BJ)": 20.6, "r²SCAN-D4": 15.8, "LC-ωPBE-D3(BJ)": 18.3}}, {"form": "[HfCl₄(H₂O)₄]", "spin": "singlet", "shape": "dodecahedral", "donors": {"Cl": 4, "H₂O": 4}, "free_energy_above_it_with_no_outer_waters_kJ_per_mol": {"ωB97M-V": 29.0, "PBE0-D3(BJ)": 44.5, "r²SCAN-D4": 34.6, "LC-ωPBE-D3(BJ)": 40.8}}], "B3LYP-D4_harmonic_wavenumbers_cm⁻¹": "62 76 87 104 111 117 121 136 152 155 189 193 206 285 292 300 314 340 368 546 558 1566 1571 3723 3726 3800 3800", "B3LYP-D4_atoms_Å": "Hf 0.000 0.000 0.000; Cl -0.441 1.632 1.725; Cl -2.028 -1.321 0.336; Cl -0.844 1.373 -1.797; Cl 2.361 0.539 -0.318; O 0.827 -1.410 1.547; O 0.464 -1.643 -1.468; H 1.709 -1.321 1.946; H 0.280 -1.924 2.166; H -0.210 -2.234 -1.845; H 1.212 -1.625 -2.090", "forms_compared_with_outer_waters": {"about": "Each is from its own search, and as DFT left it. Their free energies are by ωB97M-V and the learned potential's vibrations, and are unsure by about 10 kJ/mol. ", "forms": [{"form": "[HfCl₄(H₂O)₂]", "spin": "singlet", "shape": "octahedral", "donors": {"Cl": 4, "H₂O": 2}, "free_energy_kJ_per_mol": 0}, {"form": "[HfCl₄(H₂O)₃]", "spin": "singlet", "shape": "pentagonal bipyramidal", "donors": {"Cl": 4, "H₂O": 3}, "free_energy_kJ_per_mol": 13}, {"form": "[HfCl₄(H₂O)₄]", "spin": "singlet", "shape": "dodecahedral", "donors": {"Cl": 4, "H₂O": 4}, "free_energy_kJ_per_mol": 36}]}, "its_clusters_with_outer_waters": [{"hydrogen_bonds_given_to_the_outer_waters": 4, "hydrogen_bonds_taken_from_them": 3, "ωB97M-V_charge_on_them_e": 0.38, "B3LYP-D4_bonds_to_the_centre_Å": {"Cl": [2.447, 2.451, 2.496, 2.507], "H₂O": [2.136, 2.144]}, "ωB97M-V_chemical_potential_less_that_with_no_outer_waters_kJ_per_mol": -32.2}], "the_first_cluster's_B3LYP-D4_atoms_Å": "Hf 0.000 0.000 0.000; Cl -0.237 1.435 2.042; Cl -2.483 -0.229 -0.108; Cl 0.014 1.897 -1.546; Cl 2.432 -0.093 0.290; O -0.087 -1.747 1.240; O 0.207 -1.357 -1.636; H 0.683 -2.118 1.788; H -0.922 -2.159 1.617; H -0.468 -1.496 -2.373; H 0.629 -2.282 -1.456; O 1.165 -3.687 -1.203; H 0.419 -4.141 -0.738; H 1.911 -3.678 -0.553; O -4.687 0.693 4.644; H -4.892 0.496 5.572; H -5.457 0.366 4.151; O -2.348 -0.476 3.841; H -3.193 -0.045 4.121; H -1.874 0.177 3.295; O 3.197 -3.706 0.659; H 3.878 -3.060 0.418; H 2.767 -3.331 1.463; O 1.713 -0.387 4.239; H 1.296 0.221 3.605; H 0.957 -0.728 4.782; O -2.877 -3.212 -1.328; H -2.915 -2.371 -0.831; H -3.793 -3.528 -1.368; O -0.266 -3.974 4.143; H -0.391 -4.892 4.426; H -1.022 -3.758 3.551; O -0.419 -1.515 5.564; H -1.156 -1.124 5.042; H -0.347 -2.430 5.218; O -2.135 -2.790 2.490; H -2.923 -3.072 2.004; H -2.384 -1.972 2.997; O 1.759 -2.700 2.784; H 1.170 -3.280 3.321; H 1.893 -1.884 3.332; O -1.037 -4.797 0.030; H -1.737 -4.266 -0.416; H -1.041 -4.485 0.948; O -1.561 -1.997 -3.452; H -2.100 -1.273 -3.808; H -2.157 -2.489 -2.841"}], "run_times": ["a search by a learned potential (OrbMol-v2, with a cheap continuum), with single points by B3LYP-D4 in C-PCM water in PySCF, 3 runs (3 to 21 atoms): 18 to 202 s each on 8 vCPUs (AMD EPYC).", "relaxation of the likeliest forms by B3LYP-D4 in C-PCM water, in PySCF, 2 runs (17 to 18 atoms): 531 to 701 s each on 8 vCPUs (AMD EPYC).", "a search by a learned potential (OrbMol-v2, with a cheap continuum), with single points and forces by B3LYP-D4 in C-PCM water in PySCF, 2 runs (20 to 21 atoms): 278 to 288 s each on 8 vCPUs (AMD EPYC).", "relaxation of the likeliest forms by B3LYP-D4 in C-PCM water, in PySCF (3 atoms): 17 s on 4 vCPUs (AMD EPYC).", "vibrations by B3LYP-D4 in C-PCM water, in PySCF (3 atoms): 5 s on 4 vCPUs (AMD EPYC).", "def2-TZVPD single points in PySCF, in four functionals in SMD water, and in ωB97M-V also in C-PCM and a vacuum, 10 runs (1 to 17 atoms): 9 to 443 s each on 4 vCPUs (AMD EPYC, Intel Xeon).", "vibrations by B3LYP-D4 in C-PCM water, in PySCF, 5 runs (11 to 17 atoms): 152 to 382 s each on 16 vCPUs (AMD EPYC, Intel Xeon).", "a search for forms with more bound waters by a learned potential (OrbMol-v2, with a cheap continuum), with single points by B3LYP-D4 in C-PCM water in PySCF, 2 runs (17 to 18 atoms): 47 to 50 s each on 8 vCPUs (AMD EPYC).", "a search of outer waters by a learned potential (OrbMol-v2, with a cheap continuum), 8 runs (37 to 53 atoms): 419 to 1,037 s each on 32 vCPUs (AMD EPYC).", "relaxation with outer waters by B3LYP-D4 in C-PCM water, in PySCF, 13 runs (37 to 53 atoms): 310 to 1,430 s each on 16 vCPUs (AMD EPYC, Intel Xeon).", "a search of outer waters by a learned potential (OrbMol-v2, with a cheap continuum), with a closed-shell stand-in for the centre, 5 runs (47 to 53 atoms): 638 to 1,667 s each on 32 vCPUs (AMD EPYC, Intel Xeon).", "def2-TZVPD single points in PySCF, in three functionals in SMD water, 4 runs (47 to 51 atoms): 1,030 to 1,319 s each on 16 vCPUs (AMD EPYC, Intel Xeon).", "vibrations with outer waters by B3LYP-D4 in C-PCM water, in PySCF, 7 runs (37 to 48 atoms): 642 to 2,081 s each on 32 vCPUs (AMD EPYC, Intel Xeon).", "single point by B3LYP-D4 in C-PCM water, in PySCF (1 atoms): 11 s on 4 vCPUs (AMD EPYC).", "def2-TZVPD single points in PySCF, in three functionals in SMD water, 3 runs (37 atoms): 535 to 639 s each on 8 vCPUs (AMD EPYC, Intel Xeon).", "def2-TZVPD single points in PySCF, in three functionals in SMD water (53 atoms): 694 s on 32 vCPUs (Intel Xeon)."]}